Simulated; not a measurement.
{"material": "amorphous SiO₂/largely crystalline HfO₂ with an oxide layer of 75% Al and 25% Li", "family": "dipole layers between amorphous silica and largely crystalline hafnia", "design": {"dopant": "Al", "codopant": "Li", "share": 25}, "added_cations_1e14_per_cm2": {"Al": 5.44, "Li": 1.81}, "method": "Learned potentials made this structure. NEP89 quenched the two films, and PET-MAD relaxed them, and then, with every mass set to 25 u, melted the middle of the stack at 5000 K, held it at 3200 K for 4.5 ps, cooled it to 1400 K in 9 ps and then to 100 K, and relaxed it. r²SCAN at 500 eV (PAW, Γ point, dipole correction) then relaxed it for up to 12 steps, towards 0.12 eV/Å. Atoms tagged 0 stayed where the potentials put them, and those tagged 2 moved as one body. The undoped stacks' and crystalline oxides' values were calculated beforehand in the DFT code, with the same PAW files. A threshold shift is the vacuum step of a blank, which is the same stack with a layer of HfO₂, less this stack's.", "check_against_measurements": "This method missed its check: for six elements, differences between mean shifts were 0.32 V off, where 0.25 was allowed and predicting no change gives 0.44. That supports a large change's direction, and not its size. The other quantities are unchecked. Measured with Al alone, in other stacks: +40 mV for each 10¹⁴/cm² (Suarez-Segovia et al., IEEE Electron Device Letters), and +0.12 V for 0.56 nm of its oxide (Zheng et al., IEEE Transactions on Electron Devices, 2022). No measured shift was compared for Li.", "limits": "There is no silicon channel, gate metal or fixed charge, and the layer was put at the interface by hand. The potentials have no explicit long-range electrostatics. PET-MAD's energies favour large dipoles more than r²SCAN's do, so it probably exaggerates differences between layers. The slab's free faces can set its gap. The melt's height is fixed by an assumed volume for each oxide, which the added thickness mostly repeats.", "note": "This is one small glass. Its step scatters from glass to glass by 0.6 to 1.2 V, depending on the layer, so only the mean of many is a prediction. A state's shares are as the DFT code divides it among the atoms, and another division would give other shares.", "zero_of_the_shifts": "The blank only adds HfO₂ to HfO₂, which should shift nothing, yet its vacuum step lies 0.26 ± 0.05 V from that of the stack with no layer, for an unknown cause. So the zero of these shifts is unsure by about that much, and those from the blank were mostly more negative than the measured ones.", "threshold_shift_of_all_cells_V": {"mean": -0.305, "standard_error": 0.081, "cells": 128, "mean_from_the_stack_with_no_layer": -0.041}, "r2SCAN": {"vacuum_step_hafnia_less_silica_eV": -0.623, "slab_gap_eV": 3.93, "highest_filled_state_shares": {"Si": 0.0, "O": 0.95, "Hf": 0.02, "Al": 0.02, "Li": 0.0}, "lowest_empty_state_shares": {"Si": 0.0, "O": 0.43, "Hf": 0.57, "Al": 0.0, "Li": 0.0}, "threshold_shift_V": -0.905, "largest_force_left_eV_per_angstrom": 0.083, "dopants": {"Al": {"effective_coordination_number": 4.25, "oxygen_bond_angstrom": 1.814, "share_of_its_oxygens_on_Si": 0.11, "share_of_its_oxygens_on_Hf": 0.72}, "Li": {"effective_coordination_number": 2.94, "oxygen_bond_angstrom": 1.952, "share_of_its_oxygens_on_Si": 0.43, "share_of_its_oxygens_on_Hf": 0.71}}, "Si_O_Si_bridges": 46, "oxygens_on_one_Si": 4, "O_O_bonds": 0}, "structure_from_the_learned_potentials": {"cell_angstrom": [10.5, 10.5, 28.0], "elements": "Si O O O O O O O O O Si O Si O O Si Si Si O O O O Si O O O O O Si O O Si O O O Si Si O O O O O O O O Si O Si O O Si Si Si O Si Si Si Si O O Si O O Si O O O Si O O Si O O O Hf Hf Hf O O Hf Hf O O O O Hf O O O Hf O O Hf O O O Hf O O Hf Hf Hf O Hf O O O O Hf O Hf O O O Hf Hf O O O O Hf O Hf O Hf O O O O Hf O O O O O O O Hf O O O O Hf Hf O Al Li O Al O O O Al O Al Li Al O O Al O O", "tags": "101111111000101100001001001001001111110001001000101111111000110011000111211211111111222211121212121221211221222221112122212122121222112111211222111111111111111111", "positions_angstrom": [[7.937, 4.272, 12.681], [1.604, 3.578, 8.51], [8.998, 1.634, 9.521], [2.046, 2.767, 10.774], [8.298, 5.664, 11.976], [8.108, 9.763, 9.81], [7.556, 0.257, 12.313], [5.227, 4.842, 10.556], [5.622, 9.74, 10.636], [5.848, 6.997, 8.872], [1.526, 3.075, 6.977], [8.261, 9.441, 5.245], [9.442, 2.382, 10.871], [1.726, 1.472, 6.911], [9.843, 7.739, 11.629], [0.465, 8.044, 12.75], [8.939, 3.014, 5.892], [4.393, 4.19, 6.919], [9.164, 0.213, 7.368], [5.529, 4.785, 5.86], [4.198, 1.341, 10.138], [5.599, 0.946, 6.074], [9.341, 0.075, 5.751], [0.629, 9.668, 12.9], [7.541, 5.536, 7.43], [2.897, 3.779, 6.313], [6.315, 4.148, 12.84], [0.413, 10.182, 5.489], [8.28, 0.438, 8.689], [1.875, 7.463, 12.136], [4.138, 5.215, 8.151], [7.196, 8.347, 5.878], [10.192, 3.724, 10.351], [7.254, 8.103, 11.644], [0.77, 10.21, 10.27], [0.974, 0.306, 11.789], [1.648, 9.227, 9.324], [8.106, 5.973, 18.285], [1.435, 9.415, 7.729], [3.192, 10.084, 5.841], [8.231, 4.339, 5.188], [10.379, 1.487, 11.853], [5.116, 2.912, 7.614], [6.744, 0.899, 8.404], [8.39, 6.781, 9.621], [7.1, 5.345, 5.87], [7.702, 2.66, 6.915], [7.386, 6.855, 8.374], [3.115, 9.45, 9.973], [7.171, 6.848, 5.19], [1.24, 3.897, 10.019], [4.746, 5.946, 9.456], [3.295, 1.973, 11.321], [8.266, 2.978, 11.774], [4.452, 10.299, 9.676], [8.448, 7.064, 11.219], [7.181, 9.701, 11.179], [1.708, 10.411, 6.473], [7.702, 8.119, 7.407], [9.097, 1.572, 5.1], [4.904, 4.463, 12.132], [4.271, 5.724, 12.897], [4.488, 10.1, 8.07], [6.295, 1.896, 7.212], [1.319, 7.666, 9.56], [2.529, 0.772, 12.141], [5.653, 8.899, 5.895], [4.717, 10.113, 6.461], [10.487, 3.394, 6.402], [1.71, 5.311, 10.572], [2.15, 6.834, 10.67], [3.733, 6.89, 10.301], [4.622, 5.9, 22.9], [8.653, 9.193, 18.848], [4.326, 6.387, 14.885], [6.06, 9.403, 21.373], [1.987, 3.707, 15.793], [5.713, 5.119, 15.26], [2.447, 5.538, 15.102], [5.11, 2.09, 16.873], [0.875, 6.916, 15.884], [0.346, 5.16, 16.608], [5.134, 3.958, 17.798], [3.274, 6.459, 18.602], [2.18, 5.902, 22.849], [0.81, 2.402, 21.368], [9.872, 9.402, 22.9], [4.946, 0.653, 21.082], [10.279, 8.033, 17.267], [0.295, 4.102, 18.376], [5.973, 9.318, 19.318], [10.194, 7.652, 21.085], [5.59, 9.374, 15.522], [4.947, 7.651, 21.086], [5.236, 7.762, 16.738], [10.196, 4.153, 21.084], [7.293, 0.31, 18.75], [2.18, 2.403, 22.841], [1.558, 2.128, 14.547], [8.726, 4.151, 22.477], [6.063, 2.402, 21.378], [3.784, 4.67, 19.045], [9.872, 5.902, 22.9], [4.589, 7.941, 18.59], [3.266, 9.447, 18.113], [4.946, 4.151, 21.086], [2.222, 0.65, 20.886], [3.798, 2.915, 15.637], [0.811, 5.903, 21.374], [2.18, 9.406, 22.846], [3.474, 4.15, 22.474], [7.431, 2.405, 22.856], [7.474, 4.148, 20.893], [6.371, 1.97, 14.603], [7.068, 4.247, 18.555], [9.275, 7.287, 18.977], [7.474, 0.657, 20.893], [8.945, 3.384, 18.361], [7.473, 7.652, 20.892], [4.621, 9.401, 22.897], [3.474, 0.65, 22.472], [2.335, 4.013, 17.81], [6.06, 5.901, 21.376], [5.694, 5.814, 19.34], [3.475, 7.65, 22.475], [7.43, 9.405, 22.846], [8.998, 0.762, 17.64], [2.224, 4.154, 20.887], [9.127, 1.364, 15.053], [8.725, 7.651, 22.476], [9.874, 2.401, 22.897], [10.194, 0.651, 21.082], [6.154, 0.314, 17.101], [6.492, 2.236, 19.19], [4.621, 2.399, 22.9], [0.972, 2.308, 19.284], [0.319, 5.918, 19.305], [2.165, 0.713, 18.859], [7.431, 5.903, 22.848], [4.955, 8.102, 14.081], [0.191, 2.673, 16.635], [2.223, 7.652, 20.891], [0.811, 9.402, 21.372], [8.726, 0.652, 22.476], [3.911, 0.066, 15.574], [6.753, 3.719, 14.921], [3.362, 1.523, 14.354], [4.117, 3.019, 12.24], [7.646, 0.801, 14.086], [7.231, 3.178, 16.639], [7.287, 9.746, 14.778], [8.345, 4.139, 14.214], [10.099, 9.802, 17.861], [3.75, 1.664, 18.257], [0.353, 1.316, 15.462], [5.049, 7.662, 12.266], [2.679, 9.627, 16.419], [0.765, 9.725, 19.22], [2.519, 8.026, 15.802], [8.877, 2.347, 16.785], [0.093, 7.379, 14.15], [1.081, 0.046, 16.657]]}, "structure_after_r2SCAN": {"cell_angstrom": [10.5, 10.5, 28.0], "elements": "Si O O O O O O O O O Si O Si O O Si Si Si O O O O Si O O O O O Si O O Si O O O Si Si O O O O O O O O Si O Si O O Si Si Si O Si Si Si Si O O Si O O Si O O O Si O O Si O O O Hf Hf Hf O O Hf Hf O O O O Hf O O O Hf O O Hf O O O Hf O O Hf Hf Hf O Hf O O O O Hf O Hf O O O Hf Hf O O O O Hf O Hf O Hf O O O O Hf O O O O O O O Hf O O O O Hf Hf O Al Li O Al O O O Al O Al Li Al O O Al O O", "tags": "101111111000101100001001001001001111110001001000101111111000110011000111211211111111222211121212121221211221222221112122212122121222112111211222111111111111111111", "positions_angstrom": [[7.846, 4.157, 12.695], [1.604, 3.578, 8.51], [9.016, 1.61, 9.513], [1.971, 2.617, 10.733], [8.256, 5.575, 12.046], [8.088, 9.699, 9.734], [7.53, 0.129, 12.196], [5.23, 4.775, 10.5], [5.588, 9.627, 10.579], [5.848, 6.997, 8.872], [1.526, 3.075, 6.977], [8.261, 9.441, 5.245], [9.428, 2.333, 10.883], [1.726, 1.472, 6.911], [9.817, 7.634, 11.556], [0.405, 7.91, 12.713], [8.939, 3.014, 5.892], [4.393, 4.19, 6.919], [9.164, 0.213, 7.368], [5.529, 4.785, 5.86], [4.144, 1.242, 10.104], [5.599, 0.946, 6.074], [9.341, 0.075, 5.751], [0.541, 9.539, 12.924], [7.541, 5.536, 7.43], [2.897, 3.779, 6.313], [6.228, 4.023, 12.764], [0.413, 10.182, 5.489], [8.28, 0.438, 8.689], [1.839, 7.404, 12.094], [4.138, 5.215, 8.151], [7.196, 8.347, 5.878], [10.184, 3.686, 10.388], [7.217, 7.986, 11.564], [0.722, 10.065, 10.297], [0.901, 0.187, 11.809], [1.615, 9.137, 9.312], [7.865, 5.412, 18.146], [1.435, 9.415, 7.729], [3.192, 10.084, 5.841], [8.231, 4.339, 5.188], [10.331, 1.386, 11.842], [5.116, 2.912, 7.614], [6.744, 0.899, 8.404], [8.378, 6.662, 9.616], [7.1, 5.345, 5.87], [7.702, 2.66, 6.915], [7.386, 6.855, 8.374], [3.085, 9.351, 9.943], [7.171, 6.848, 5.19], [1.227, 3.822, 10.03], [4.762, 5.925, 9.45], [3.227, 1.836, 11.283], [8.223, 2.915, 11.741], [4.414, 10.209, 9.664], [8.413, 6.938, 11.218], [7.146, 9.568, 11.084], [1.708, 10.411, 6.473], [7.702, 8.119, 7.407], [9.097, 1.572, 5.1], [4.83, 4.313, 12.04], [4.068, 5.493, 12.786], [4.488, 10.1, 8.07], [6.295, 1.896, 7.212], [1.334, 7.553, 9.496], [2.481, 0.625, 12.111], [5.653, 8.899, 5.895], [4.717, 10.113, 6.461], [10.487, 3.394, 6.402], [1.758, 5.214, 10.582], [2.149, 6.753, 10.647], [3.745, 6.844, 10.323], [4.355, 5.312, 22.726], [8.377, 8.611, 18.647], [4.055, 6.0, 14.824], [5.794, 8.815, 21.2], [1.733, 3.19, 15.616], [5.397, 4.672, 15.186], [2.202, 5.029, 14.922], [4.832, 1.572, 16.69], [0.681, 6.387, 15.727], [0.133, 4.621, 16.44], [4.864, 3.372, 17.678], [3.017, 5.885, 18.327], [1.914, 5.314, 22.675], [0.544, 1.814, 21.194], [9.606, 8.814, 22.726], [4.679, 0.065, 20.908], [10.053, 7.47, 17.095], [0.056, 3.531, 18.211], [5.71, 8.765, 19.136], [9.928, 7.064, 20.912], [5.406, 8.91, 15.395], [4.68, 7.063, 20.913], [5.034, 7.263, 16.594], [9.93, 3.565, 20.91], [7.045, -0.247, 18.589], [1.914, 1.814, 22.668], [1.28, 1.603, 14.389], [8.46, 3.562, 22.303], [5.797, 1.814, 21.204], [3.506, 4.12, 18.877], [9.606, 5.313, 22.726], [4.347, 7.36, 18.43], [3.016, 8.866, 17.968], [4.679, 3.562, 20.912], [1.955, 0.061, 20.712], [3.535, 2.391, 15.452], [0.545, 5.315, 21.2], [1.914, 8.817, 22.673], [3.207, 3.561, 22.3], [7.164, 1.816, 22.682], [7.207, 3.559, 20.719], [6.153, 1.645, 14.411], [6.82, 3.684, 18.409], [9.046, 6.722, 18.808], [7.207, 0.069, 20.719], [8.701, 2.823, 18.224], [7.206, 7.063, 20.718], [4.354, 8.813, 22.724], [3.208, 0.062, 22.298], [2.094, 3.42, 17.644], [5.794, 5.312, 21.202], [5.415, 5.265, 19.167], [3.208, 7.062, 22.302], [7.164, 8.817, 22.673], [8.763, 0.208, 17.49], [1.957, 3.565, 20.714], [8.874, 0.927, 14.949], [8.459, 7.063, 22.302], [9.608, 1.812, 22.723], [9.928, 0.063, 20.908], [5.954, -0.161, 16.918], [6.237, 1.669, 19.04], [4.355, 1.811, 22.726], [0.709, 1.73, 19.121], [0.08, 5.345, 19.136], [1.888, 0.134, 18.688], [7.164, 5.315, 22.675], [4.709, 7.7, 13.984], [-0.035, 2.128, 16.508], [1.957, 7.063, 20.718], [0.544, 8.814, 21.198], [8.46, 0.063, 22.303], [3.692, -0.444, 15.432], [6.533, 3.361, 14.826], [3.064, 0.973, 14.217], [4.073, 2.876, 12.151], [7.413, 0.468, 13.959], [6.999, 2.693, 16.504], [7.016, 9.368, 14.514], [8.155, 3.911, 14.238], [9.835, 9.23, 17.692], [3.459, 1.059, 18.032], [0.103, 0.781, 15.326], [4.763, 7.376, 12.197], [2.473, 9.094, 16.274], [0.49, 9.133, 19.051], [2.35, 7.472, 15.68], [8.631, 1.817, 16.653], [-0.011, 7.142, 14.043], [0.847, -0.51, 16.491]]}, "run_times": ["melt and quench of 2 cells with the learned potential PET-MAD, 64 runs (162 atoms): 2,732 to 5,122 s each on 4 vCPUs (AMD EPYC, Intel Xeon).", "r²SCAN relaxation, 128 runs (162 atoms): 128 to 1,038 s each on 16 vCPUs (AMD EPYC, Intel Xeon).", "HSE06 single point, 4 runs (162 atoms): 562 to 957 s each on 16 vCPUs (AMD EPYC, Intel Xeon)."]}